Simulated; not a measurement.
{"formula": "Ba2CeCu2S5", "space_group": "C2/m", "property": "band gap under pressure", "method": {"name": "r²SCAN, from cells of slightly less and more volume with the shape and atoms relaxed, at 0 K", "program": "dft", "known_error": "In our tests of r²SCAN on nine mostly stiff crystals without moments, the gap's dE/d ln V was on average 1.0 eV from the measured one and its dE/dP 7 meV per GPa, though a soft crystal's error per GPa can be many times that."}, "notes": ["The remaining notes are on the crystal's structure and ground state.", "r²SCAN leaves the 4f electron of trivalent Ce at the Fermi level, which can make an insulator a metal. A partly filled 4f shell has several states in r²SCAN, and a calculation can end in one that is up to 0.1 eV per atom above the lowest.", "r²SCAN puts Cu's and Ag's filled d levels too high, so such a compound's gap is typically 0.6 to 1.1 eV too narrow, and can close."], "caution": "Some of these results are doubtful; see the notes after them.", "values": {"gap_slope_with_pressure_meV_per_GPa": 0.6, "gap_slope_with_log_volume_eV": -0.03, "least_direct_gap_slope_with_log_volume_eV": -0.16, "hydrostatic_bulk_modulus_GPa": 53.9}, "structure": {"cell": {"a": 13.632, "b": 4.094, "c": 9.367, "beta": 115.78}, "sites": [["Ba", "4i", 0.1771, 0, 0.6967], ["Ce", "2a", 0, 0, 0], ["Cu", "4i", 0.4479, 0, 0.7035], ["S", "2d", 0, 0.5, 0.5], ["S", "4i", 0.1437, 0, 0.3102], ["S", "4i", 0.3883, 0, 0.0672]], "relaxed_in": "r²SCAN", "starting_structure": "a guess, made by putting other elements into another crystal's structure, and relaxing or resizing it with learned potentials"}, "ground_state": {"method": "r²SCAN", "program": "dft", "energy_above_hull_meV_per_atom": 0, "band_gap_eV": 0.38, "magnetic_order": "none"}, "notes_on_the_results": {"notes": ["With 1% less and more volume (steps of 0.01 in ln V), and the shape and atoms relaxed, the pressure changes by +0.55 and −0.52 GPa, which is a bulk modulus of 53.9 GPa. Each 1% of volume changes a by 0.33%, b by 0.28% and c by 0.33%, and the angles too.", "The r²SCAN gap changes by +1 meV when squeezed and by 0 meV when stretched, so dE/d ln V is −0.03 eV and dE/dP is 0.6 meV per GPa.", "The least direct gap changes by +2 meV when squeezed and by −1 meV when stretched, so its dE/d ln V is −0.16 eV and its dE/dP is 3.0 meV per GPa.", "A slope of under 1 eV in the volume is within the method's error, so even its sign is unsure.", "The remaining notes are on the crystal's structure and ground state.", "Its Ce comes out tetravalent, with no moment, which is doubtful in a compound without N, O, F or Cl: in our tests Ce was trivalent in all 30 such compounds that had a gap and a measured structure, though most of their formulas ask for that. So the real crystal, if it exists, may have moments on Ce, and then a narrower gap or none, whatever the method's usual error."]}, "run_times": {"this_property": ["r²SCAN relaxation in a fixed cell, 7 runs (10 atoms, 189 k-points): from 6 s (2 steps) to 18 s (4 steps) on 16 vCPUs, summing to 83 s.", "r²SCAN single point with band energies, 3 runs (10 atoms, 108 k-points, bands at 62 k-points): 5 to 13 s each on 16 vCPUs, summing to 27 s.", "Together these used 29 vCPU-minutes."]}}